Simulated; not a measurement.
{"title": "A matched pair for the selective deposition of ZrO₂: Zr(NMe₂)₄, with aniline as the inhibitor, on Cu(111) and on SiO₂", "precursor": "Zr(NMe₂)₄ [tetrakis(dimethylamido)zirconium]", "inhibitor": "aniline", "co-reactant": "H₂O [water]", "series": ["Selective deposition: each precursor, after aniline, on two surfaces. The first is bare Cu(111), and the second is amorphous SiO₂ with 4.1 OH per nm²", "Selective deposition: Zr(NMe₂)₄ [tetrakis(dimethylamido)zirconium], after each inhibitor, on two surfaces. The first is bare Cu(111), and the second is amorphous SiO₂ with 4.1 OH per nm²"], "method": "Plane-wave PAW DFT, on periodic slabs. Learned potentials quenched any glass and proposed the poses and paths, and r²SCAN+rVV10 refined the lowest, so it gives the structures, bond lengths and charges. The other functionals' energies are single points on those structures, with hybrids only where the slab has a gap. A lower pose or path may exist, and only a few sorts of first reaction were searched. On a layer those were up to three sorts at what is left of the surface, and one attack on the inhibitor.", "known_errors": "Such calculations failed our test of whether they predict a measured selectivity. A kinetic rule, which we fixed beforehand, turned their energies into a call of growth on one surface, on the other, or with no selectivity. It was right for 22 of 50 published cases (44%), where always saying “no selectivity” is right for 25. Of the 25 selective cases it got 6 and had 3 backwards, and it called 9 of the other 25 selective. Where all the functionals agreed it was right for 19 of 38. On 24 further cases it got 11, as does that same guess. This tests the slabs, the energies and that rule together, and says nothing of any one energy's accuracy. The simpler comparisons of rates that are given here weren't tested themselves, and neither they nor the methods' agreement should be read as a forecast of whether or where a film grows. Each surface is one small, ideal patch, which is taken to stay as it is. A rate is that of the most reactive site that was found, however scarce, so a face with few such sites can seem as reactive as one with many. Steps, grain boundaries, dirt, later reactions, the precursor's decomposition in the gas and the growth of nuclei are left out, so a ratio of first steps' rates isn't a film's selectivity. This method's transition states missed our check against measurements: r²SCAN+rVV10 put 18 of 19, mostly of small molecules on silicon and metals, lower against the gas than experiments do, and was off by 0.38 eV on average (76% of their mean size, or 3.7 decades in a rate at 250 °C), and rev-vdW-DF2 by 0.30 eV (59%). A second check judged r²SCAN+rVV10's mean errors by pass marks that we fixed beforehand. Its measurements are mostly of small molecules, and its desorptions mostly of weakly bound ones, near 200 K. The 55 free-energy barriers to desorption from metals were 22% off, mostly too high, which passes, but is no better than guessing one value for all (rev-vdW-DF2 was 30% off, mostly too low, and misses). Without Au and Ag r²SCAN+rVV10's error is 32%, which would miss. The 31 on bare oxides and graphite were 18% off, which passes (rev-vdW-DF2 was 29% off, and misses). The 20 prefactors of desorption were 1.5 decades off, mostly too high, which only just passes, but is no better than guessing one value for all. The 16 free-energy barriers to a first reaction on metals were 26% off, mostly too low, which misses (rev-vdW-DF2 was 26% off, mostly too low, and misses). The 14 free-energy barriers to a layer's decomposition on metals were 51% off, mostly too high, which misses, and is no better than guessing one value for all (rev-vdW-DF2 was 50% off, and misses). The worst was four times too high, in a perfect layer that left its fragments no free site, and 3 more layers gave no value. The 10 chances that a precursor reacts at a collision were 4.2 decades off, too high in 8, which misses, and is no better than guessing one value for all (rev-vdW-DF2 was 4.0 decades off, too high in 8, and misses). About half of those references are our estimates from the dose that saturates a face, whereas the calculation is for its best site. The 12 chances that H₂ or CH₄ reacts at a collision with a metal were 1.6 decades off, too high in 12, which passes (rev-vdW-DF2 was 1.0 decades off, too high in 10, and passes). The 43 full layers' densities were 27% off, which misses. On metals the outcome was right for 42 of 43 molecules that react on heating, and 18 of 27 that leave whole, which misses. Another 5 of its slowest cases hadn't ended. No rate was checked for a precursor of Mo, Ru or Hf, on a native oxide, or for any precursor on a layer. The SiO₂ slab isn't in its lowest form. The values here count from the slab as it was prepared, unless they say otherwise.", "definitions": "Energies are electronic ones, in eV, with no zero-point term. A binding energy, a top and a reaction energy count from the surface and the molecule apart, and are negative where they lie lower. A reaction's top is its highest saddle, or what stands in for one, and its products may lie higher still. Its barrier is that top above the whole molecule's bound state, as it's given. No barrier was searched between that state and the gas or a path's start, so the desorption barrier is taken as the binding's size. A reaction's values are those of the site where its path was followed, and its product may lie lower at another. A table of the fastest reaction's rates takes each method's own fastest at each temperature. But on a layer each reaction's way in from the gas was followed too, and gives the top where it's the harder step. A layer's loss counts from the intact layer, with any co-reactant apart. It's that of one of the better-held molecules, so a weaker one may go sooner, and the last ones later. A method that has no value for it is given r²SCAN+rVV10's in the fates. Those and the uptakes are a freshly dosed layer's, before any co-reactant. A star marks what is bound to the surface, and ·H a molecule or ligand that has taken up a hydrogen.", "rates": {"about": "Rates are by transition-state theory, from each named method's energies on r²SCAN+rVV10's structures, with a value for each temperature. The spread is the range of the methods' logarithms. rev-vdW-DF2 and optB88-vdW are close kin, so their agreement shows little. Gases are ideal, with their translation, rigid rotation, symmetry number and spin. Calculated vibrations are r²SCAN+rVV10's harmonic ones, of the whole molecule and of the surface's light atoms that it engages. A small imaginary one counts as real, and any under 50 cm⁻¹ is raised to that. Estimated vibrations come from a rule of ours, which turns a gas's rigid motions into soft vibrations and is fitted to calculated ones, so their prefactors are only typical ones. On 919 calculated states, most of them outside that fit, it misses the free energy's thermal part by 12% on average (about 13-fold in a rate at 280 °C), and by far more with bulky ligands, so it's shifted to match a like calculated state where there is one. For a bulky precursor that is bonded or reacting on an insulator's layer, that shift instead comes from fits of ours to how tightly its structure is held, made on about 4,000 calculated states. With each face left out in turn, they miss those states' thermal part by 5% on average (about threefold in a rate at 250 °C). They're less sure in the most crowded states, and at a top that is no saddle. On a conductor's layer the same fits are used, and are less sure, since they were made on insulators. They're corrected there by half of their mean miss on the clean face, for that precursor or else for others. Every site is taken to cover 0.2 nm², to match the calculated one, to ignore its neighbours and to trap each molecule that strikes it while it's empty. Desorption follows from that by detailed balance. “At once” marks a constant over kT/h, about 10¹³ s⁻¹, where this theory fails and no spread is given. A reaction's rate is how fast an unreacted site is converted for good, if that were its only reaction. A product can fall back until its by-product leaves, or until a further step uses it up, which is assumed to take a second. Only the time that a site spends unreacted is counted, so a rate can exceed that step's. A reaction with no barrier, whose product lies below the bound molecule, is taken straight from the gas, with no wait as that molecule, so its rate is an upper limit. A layer's group that leaves as a molecule counts as lost only once it's in the gas. An H atom that splits off an arriving molecule on a metal is assumed not to return. The rate includes the wait for a molecule, so it can't exceed the collisions, and methods that all reach that limit may still differ on the barrier. Tunnelling, other conformers and a weakly bound molecule's free gliding are left out, so the spread isn't the whole error. These are single steps on an ideal face, and not rates of growth.", "celsius": [150, 250, 350], "pressures_Pa": {"precursor": 10, "inhibitor": 100, "co-reactant": 100}}, "surfaces": {"Cu(111)": {"is": "bare Cu(111)", "work_function_eV": {"r²SCAN+rVV10": 4.93}}, "SiO₂": {"is": "amorphous SiO₂ with 4.1 OH per nm²", "note": "This is one patch of 1.5 nm² of one glass, whose sites differ from each other and from other patches'. It has strained small rings, and hollows about 5 Å deep.", "slab's_band_edges_from_the_vacuum_eV": {"r²SCAN+rVV10": {"highest_filled": -8.15, "lowest_empty": -1.93}, "HSE06-D3(BJ)": {"highest_filled": -9.09, "lowest_empty": -1.75}}}}, "precursor_on_the_clean_surfaces": {"Cu(111)": {"cell": "0.88 nm², 64 atoms before the gas, 4×4 k-points and 510 eV", "doubts": ["Some of these results are doubtful; see the notes after them."], "whole_molecule": {"held_by": "2 bonds between its N and the face's Cu and 4 bonds between its Zr and the face's Cu", "shortest_distances_Å": {"its N to the face's Cu": 2.04, "its Zr to the face's Cu": 2.91}, "its_most_stretched_bond": "Zr–N, by 12%", "bader_charge_of_the_bound_molecule_e": 0.05, "binding_energy_eV": {"r²SCAN+rVV10": -2.07, "rev-vdW-DF2": -1.43, "optB88-vdW": -1.67, "spread": "0.64 eV (31%)"}, "vibrations": "calculated", "desorption": {"log10_prefactor_per_second_at_250_C": 22.5, "log10_rate_constant_per_second": {"r²SCAN+rVV10": [-1.3, 3.3, 6.3], "rev-vdW-DF2": [6.3, 9.4, 11.5], "optB88-vdW": [3.4, 7.1, 9.6], "spread": [7.6, 6.1, 5.2]}}}, "fastest_reaction_by_r²SCAN+rVV10_at_250_C": {"equation": "Zr(NMe₂)₄ → C₈H₂₃N₄Zr* + H*, by C–H scission", "doubts": ["Some of these results are doubtful; see the notes after them."], "sort": "scission of one of its C–H bonds", "lengths_at_its_top_Å": {"C–H, parting": 1.68}, "bader_charge_of_the_gas's_atoms_at_its_end_e": 0.09, "reaction_energy_eV": {"r²SCAN+rVV10": -1.49, "rev-vdW-DF2": -0.93, "optB88-vdW": -1.11, "spread": "0.56 eV (38%)"}, "vibrations": "calculated and estimated", "log10_prefactor_per_second_at_250_C": 14.3, "notes_on_the_results": {"doubts": ["By r²SCAN+rVV10 at 250 °C its H could return within a second, so its rate holds only if that H is carried off.", "On its path the molecule comes near its periodic image, so the values include that contact.", "Its reaction energy is that of a lower form of the product, to which no way was calculated."]}}, "other_reactions": [{"equation": "Zr(NMe₂)₄ → Zr(NMe₂)₃* + NMe₂*", "doubts": ["Some of these results are doubtful; see the notes after them."], "r²SCAN+rVV10": {"reaction_energy_eV": -1.8}, "notes_on_the_results": {"doubts": ["At 250 °C its product mostly falls back.", "On its path the molecule comes near its periodic image, so the values include that contact.", "Its reaction energy is that of a lower form of the product, to which no way was calculated."]}}], "notes_on_the_results": {"doubts": ["The bound molecule comes within 2.7 Å of its periodic image, so its energy includes that contact."]}}}, "inhibitor_on_the_clean_surfaces": {"Cu(111)": {"cell": "0.88 nm², 64 atoms before the gas, 4×4 k-points and 510 eV", "whole_molecule": {"held_by": "1 bond between its N and the face's Cu", "shortest_distances_Å": {"its N to the face's Cu": 2.21}, "bader_charge_of_the_bound_molecule_e": 0.06, "binding_energy_eV": {"r²SCAN+rVV10": -1.18, "rev-vdW-DF2": -0.86, "optB88-vdW": -0.96, "spread": "0.32 eV (27%)"}, "vibrations": "calculated", "desorption": {"log10_prefactor_per_second_at_250_C": 17.2, "log10_rate_constant_per_second": {"r²SCAN+rVV10": [4.3, 6.8, 8.4], "rev-vdW-DF2": [8.1, 9.8, 11.0], "optB88-vdW": [6.9, 8.9, 10.2], "spread": [3.8, 3.0, 2.6]}}}, "fastest_reaction_by_r²SCAN+rVV10_at_250_C": {"equation": "aniline → NHPh* + H*, by N–H scission", "doubts": ["Some of these results are doubtful; see the notes after them."], "sort": "scission of its N–H bond", "lengths_at_its_top_Å": {"N–H, parting": 1.62}, "bader_charge_of_the_gas's_atoms_at_its_end_e": -0.78, "reaction_energy_eV": {"r²SCAN+rVV10": -0.78, "rev-vdW-DF2": -0.26, "optB88-vdW": -0.29, "spread": "0.52 eV (67%)"}, "vibrations": "calculated", "log10_prefactor_per_second_at_250_C": 12.5, "notes_on_the_results": {"doubts": ["By r²SCAN+rVV10 at 250 °C its H could return within a second, so its rate holds only if that H is carried off.", "Its reaction energy is that of a lower form of the product, to which no way was calculated."]}}, "other_reactions": [{"equation": "aniline → C₆H₆N* + H*, by C–H scission", "r²SCAN+rVV10": {"reaction_energy_eV": -0.48}}]}, "SiO₂": {"cell": "1.45 nm², 101 atoms before the gas, 1×1 k-points and 540 eV", "whole_molecule": {"held_by": "1 hydrogen bond between its N and the face's H", "shortest_distances_Å": {"its N to the face's H": 1.73}, "bader_charge_of_the_bound_molecule_e": 0.11, "binding_energy_eV": {"r²SCAN+rVV10": -1.13, "rev-vdW-DF2": -1.03, "optB88-vdW": -1.3, "HSE06-D3(BJ)": -1.16, "ωB97M-V": -1.17, "spread": "0.27 eV (24%)"}, "vibrations": "calculated", "desorption": {"log10_prefactor_per_second_at_250_C": 17.4, "log10_rate_constant_per_second": {"r²SCAN+rVV10": [5.1, 7.5, 9.0], "rev-vdW-DF2": [6.3, 8.5, 9.9], "optB88-vdW": [3.1, 5.8, 7.7], "HSE06-D3(BJ)": [4.7, 7.2, 8.8], "ωB97M-V": [4.7, 7.1, 8.7], "spread": [3.2, 2.7, 2.2]}}}, "fastest_reaction_by_r²SCAN+rVV10_at_250_C": {"equation": "OH* + aniline → NHPh* + H₂O", "doubts": ["Some of these results are doubtful; see the notes after them."], "sort": "condensation of its N–H with the face's O–H group", "lengths_at_its_top_Å": {"N–H, parting": 1.34, "O–H, parting": 1.34, "Si–N, forming": 1.85, "H–O, forming": 1.18}, "desorption_barrier_of_the_by_product_eV": {"r²SCAN+rVV10": 0.5, "rev-vdW-DF2": 0.38, "optB88-vdW": 0.46, "HSE06-D3(BJ)": 0.39, "ωB97M-V": 0.47, "spread": "0.12 eV (24%)"}, "vibrations": "calculated", "log10_prefactor_per_second_at_250_C": 11.8, "notes_on_the_results": {"doubts": ["An approximate top stands in for its transition state, so its rate is rough.", "Its top is a saddle that a separate search of ours found, and wasn't converged again here."]}}, "other_reactions": [{"equation": "aniline → NHPh* + H*, by N–H scission, opening one of the face's Si–O bonds", "r²SCAN+rVV10": {"reaction_energy_eV": -0.46}, "notes_on_the_results": {"doubts": ["At 250 °C its product mostly falls back."]}}]}}, "inhibitor_layers": {"Cu(111)": {"form": "a layer of C₆H₆N from aniline, held by N–Cu bonds (aniline → C₆H₆N* + ½ H₂)", "height_Å": 6.4, "bonds_to_the_face": {"N–Cu": {"for_each_molecule": 2.0, "mean_Å": 2.04}}, "share_of_the_face_hidden_from_above": 1.0, "widest_opening_from_above_Å": 0.1, "widest_opening_with_one_missing_Å": 1.8, "energy_of_adding_the_first_eV": {"r²SCAN+rVV10": -0.46, "rev-vdW-DF2": -0.1, "optB88-vdW": -0.18, "spread": "0.36 eV (78%)"}, "loss_by_H₂O": {"equation": "C₆H₆N* + H₂O → aniline + OH*", "doubts": ["Some of these results are doubtful; see the notes after them."], "reaction_energy_with_the_by_product_in_the_gas_eV": {"r²SCAN+rVV10": 0.24, "rev-vdW-DF2": 0.18, "optB88-vdW": 0.34, "spread": "0.16 eV (67%)"}, "the_same_with_the_product_settled_to_a_lower_form_which_the_rates_do_not_use_eV": {"r²SCAN+rVV10": 0.1, "rev-vdW-DF2": 0.03, "optB88-vdW": 0.17, "spread": "0.14 eV (140%)"}, "vibrations": "calculated", "log10_rate_per_molecule_per_second": {"r²SCAN+rVV10": [0.7, 0.9, 1.0], "rev-vdW-DF2": [-0.9, -0.4, 0.0], "optB88-vdW": [-0.5, 0.0, 0.3], "spread": [1.6, 1.3, 1.0]}, "notes_on_the_results": {"doubts": ["The layer is crowded, in that its weakest molecule gains 0.6 eV less than a lone one in r²SCAN+rVV10. Any one molecule's loss can relieve that, so a fast loss may only thin the layer."]}}, "notes_on_the_results": {"doubts": ["At 200 °C, with the inhibitor at 100 Pa and what it gives off at 0.1 Pa, this layer's free energy is about 1.2 eV a cell above that of the clean face, by r²SCAN+rVV10 and a lone molecule's thermal terms. So it would fill only with more of the inhibitor, or less of that gas."]}}, "SiO₂": {"form": "a layer of C₆H₆N from aniline, held by N–Si bonds, in place of some of the face's OH (aniline + OH* → C₆H₆N* + H₂O)", "molecules_in_the_cell": 5, "molecules_per_nm2": 3.4, "height_Å": 3.9, "bonds_to_the_face": {"N–Si": {"mean_Å": 1.7}}, "hydrogen_bonds": {"the face's O–H to its N": {"for_each_molecule": 0.2, "mean_Å": 1.78}, "its N–H to the face's O": {"for_each_molecule": 0.2, "mean_Å": 2.17}}, "share_of_the_face_hidden_from_above": 0.81, "widest_opening_from_above_Å": 3.2, "widest_opening_with_one_missing_Å": 4.3, "energy_of_adding_the_first_eV": {"r²SCAN+rVV10": 0.11, "rev-vdW-DF2": 0.12, "optB88-vdW": -0.07, "HSE06-D3(BJ)": -0.05, "ωB97M-V": 0.0, "spread": "0.19 eV (173%)"}, "notes_on_the_results": {"doubts": ["By r²SCAN+rVV10 this form wouldn't be taken up in 100 s at 100 Pa and then stay for a second, between 100 and 300 °C, so the layer may not form.", "At 200 °C, with the inhibitor at 100 Pa and what it gives off at 0.1 Pa, this layer's free energy is about 0.4 eV a cell above that of a layer of 1 molecule, by r²SCAN+rVV10 and a lone molecule's thermal terms. So it would fill only with more of the inhibitor, or less of that gas."]}}}, "precursor_on_a_full_layer": {"SiO₂": "It wasn't calculated, since this layer isn't shown to stay at any of these temperatures, by any of the methods."}, "precursor_on_a_layer_with_one_molecule_missing": {"Cu(111)": {"note": "These take the layer as given, though r²SCAN+rVV10 doesn't show it to stay at 350 °C.", "cell": "1.48 nm², with 199 atoms in the slab and its layer, 2×2 k-points and a cutoff of 510 eV", "whole_molecule": {"held_by": "no bond or hydrogen bond, going by distances", "shortest_distances_Å": {"its Zr to an inhibitor's H": 3.29}, "height_of_its_Zr_above_the_undisturbed_layer's_highest_heavy_atom_Å": 4.0, "bader_charge_of_the_bound_molecule_e": 0.01, "binding_energy_eV": {"r²SCAN+rVV10": -0.6, "rev-vdW-DF2": -0.53, "optB88-vdW": -0.82, "spread": "0.29 eV (48%)"}, "vibrations": "estimated", "desorption": {"log10_rate_constant_per_second": {"r²SCAN+rVV10": ["at once", "at once", "at once"], "rev-vdW-DF2": ["at once", "at once", "at once"], "optB88-vdW": [10.6, 12.2, "at once"]}}}, "fastest_reaction_by_r²SCAN+rVV10_at_250_C": {"equation": "Zr(NMe₂)₄ → C₈H₂₃N₄Zr* + H*, by C–H scission", "doubts": ["Some of these results are doubtful; see the notes after them."], "sort": "scission of one of its C–H bonds", "lengths_at_its_top_Å": {"C–H, parting": 1.71}, "reaction_energy_eV": {"r²SCAN+rVV10": -0.02, "rev-vdW-DF2": 0.31, "optB88-vdW": -0.09, "spread": "0.40 eV"}, "vibrations": "estimated", "log10_prefactor_per_second_at_250_C": 8.5, "notes_on_the_results": {"doubts": ["By r²SCAN+rVV10 at 250 °C its H could return within a second, so its rate holds only if that H is carried off."]}}}, "SiO₂": "It wasn't calculated, since this layer isn't shown to stay at any of these temperatures, by any of the methods."}, "run_times": {"about": "Measured hours of all the calculations that this pair draws on, most of which other records share. A card is a GPU.", "programs": ["dft", "dft", "PET-MAD-S 1.6.0", "simple-dftd3 1.7"], "r²SCAN+rVV10": {"core_hours": 1252.7}, "rev-vdW-DF2": {"core_hours": 189.16}, "optB88-vdW": {"core_hours": 209.85}, "HSE06-D3(BJ)": {"core_hours": 8.94, "card_hours": 0.09}, "ωB97M-V": {"core_hours": 17.95, "card_hours": 0.17}, "searches, and other runs": {"core_hours": 648.78, "card_hours": 0.23}}}